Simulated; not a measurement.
{"formula": "(H3O)NO3", "space_group": "Pna2_1", "property": "lattice thermal conductivity", "of": {"temperature_K": 600}, "method": {"name": "the phonons' Boltzmann equation with three-phonon, four-phonon and isotope scattering, and wave-like tunnelling between branches, on forces from r²SCAN+rVV10", "program": "The DFT code, phono3py 4.13 and FourPhonon 1.3, with our own scripts for the force constants", "known_error": "In our tests near 300 K, some in PBEsol, crystals that were too anharmonic for this method or had imaginary modes came out at 0.3 to 4 times the measured value."}, "notes": ["The crystal is taken as perfectly ordered, and any mixing of its elements on one kind of site, as in a solid solution, would usually lower the conductivity, and greatly if their masses differ widely.", "An element's sites are numbered in the order in which the structure lists them.", "Wavevectors q are in the reciprocal axes of the conventional cell.", "The remaining notes are on the crystal's structure and ground state.", "In a crystal of molecules, the gap in r²SCAN+rVV10 was typically 35 to 45% narrower than by G₀W₀ in our tests."], "caution": "Some of these results are doubtful; see the notes after them.", "values": {"conductivity_W_per_m_K": null}, "structure": {"cell": {"a": 6.065, "b": 8.47, "c": 5.391}, "sites": [["N", "4a", 0.201, 0.0927, 0], ["H", "4a", 0.0823, 0.2468, 0.3237], ["H", "4a", 0.1109, 0.3621, 0.5716], ["H", "4a", 0.1182, 0.1695, 0.6063], ["O", "4a", 0.0473, 0.2585, 0.5076], ["O", "4a", 0.1081, 0.222, 0.04], ["O", "4a", 0.2141, 0.04, 0.7832], ["O", "4a", 0.2188, 0.5156, 0.6766]], "relaxed_in": "r²SCAN+rVV10", "starting_structure": "a calculated one from the Materials Project"}, "ground_state": {"method": "r²SCAN+rVV10", "program": "dft", "energy_above_hull_meV_per_atom": 0, "magnetic_order": "none"}, "notes_on_the_results": {"notes": ["The conductivity isn't settled, since the calculation gives its phonons a mean width of 38.0% of their frequencies, counting none as over 100%, which is too wide for the method, whose limit is 8%. That width may be the method's error, since the crystal has stiff bonds, with phonons up to 2994 cm⁻¹, and where such bonds swing, as in a molecular ion, this method can overstate four-phonon scattering. Without four-phonon scattering, whose calculated rates are unsure once they are so high, the mean width would be 6.6%. The fitted force constants give no imaginary phonon.", "Much of the heat would pass by tunnelling between modes, which this method overestimates in a crystal of weakly bound layers, chains or molecules. The solution itself came to 2.49 W/(m K), as a mean over directions. That and the figures below may be far off, and count as no values. In our tests, crystals that were too anharmonic mostly came out at 0.4 to 0.9 times their measured conductivities, but CuI at 4 times. The force constants were fitted to the forces in 70 randomly displaced supercells, with Born charges found by perturbation theory with r²SCAN.", "By direction, the solution came to 0.89 W/(m K) along a, 3.06 along b and 3.53 along c. The lowest isn't settled, since much of it is tunnelling between modes, which this method overestimates across weakly bound layers or chains. The middle principal value, 3.06, may be too high, since 94% of it is tunnelling between modes, which this method overestimates across weakly bound chains or molecules.", "The heat capacity is 3.19 MJ/(m³ K). In displacements as large as classical thermal motion's, the cubic forces are 23% of the harmonic ones. The strongest bonds set that figure, which says little of a loosely held atom. Over all the modes, most of which carry little heat, the phonons' widths are on average 38.0% of their frequencies, and would be 6.6% without four-phonon scattering. Four-phonon collisions make 54% of the scattering of those that carry the heat.", "Half of the heat is carried by phonons below 52 cm⁻¹, and nine tenths below 279, in a spectrum that reaches 2994 and whose widest gap runs from 1738 to 2664. Half is carried by free paths of over 1.5 nm, in modes that hold 0.93% of the heat capacity. Half is carried by phonons that are faster than 2.4 km/s, and half by those that live longer than 0.60 ps. These medians follow whichever modes still carry the heat, so more scattering can raise them.", "By frequency, in steps of 100 cm⁻¹ from zero, the shares of the heat are 79, 6, 5, 3, 0, 0, 0 and 3%, with 3% above 800. By branch, counted from the lowest at each wavevector, the first 6 carry 23, 17, 28, 4, 2 and 1%, and the other 90 together 24%.", "These are the 8 modes with the largest shares of the heat on this mesh of 175 wavevectors, each with its number of equivalent wavevectors, its frequency, speed and lifetime, and their joint share: branch 3 at q = (1/5, 0, 1/7), ×4, 50 cm⁻¹, 4.0 km/s, 1.4 ps, 6.1%; branch 3 at q = (1/5, 1/5, 1/7), ×8, 61 cm⁻¹, 3.5 km/s, 0.70 ps, 4.2%; branch 3 at q = (0, 1/5, 0), ×2, 32 cm⁻¹, 3.6 km/s, 2.3 ps, 3.6%; branch 3 at q = (1/5, 0, 0), ×2, 42 cm⁻¹, 3.6 km/s, 1.3 ps, 3.1%; branch 1 at q = (1/5, 1/5, 0), ×4, 24 cm⁻¹, 2.5 km/s, 1.6 ps, 3.0%; branch 2 at q = (0, 1/5, 0), ×2, 21 cm⁻¹, 2.8 km/s, 3.1 ps, 2.9%; branch 1 at q = (1/5, 0, 1/7), ×4, 35 cm⁻¹, 2.7 km/s, 1.2 ps, 2.4%; branch 3 at q = (0, 0, 1/7), ×2, 47 cm⁻¹, 4.7 km/s, 0.77 ps, 2.4%. The modes nearest Γ also stand for the longer waves that the mesh misses, so their shares, and those of the lowest frequencies, depend on the mesh. The four-phonon rates are sampled at random, so the lifetime and share of a mode that is scattered mostly that way can be far off.", "It would be 21% higher without four-phonon scattering, the same with one isotope of each element, and the same by relaxation times. Tunnelling between modes gives 92% of it, or 2.3 W/(m K), which is left out of the shares of the heat above. In grains of 100 nm, whose walls scatter every phonon, it is 2.49 W/(m K), or 100% as much. That includes 2.3 W/(m K) of tunnelling, which was calculated again with the walls' scattering added to the modes' widths. Of the heat in those grains, tunnelling aside, half is carried below 53 cm⁻¹ and nine tenths below 282, and the lowest three branches carry 67%. Tunnelling isn't calculated again for the mean values without four-phonon scattering and with one isotope of each element, but is held at 2.3 W/(m K).", "By the fitted force constants, the lowest optical mode at Γ is 45 cm⁻¹, moving the atoms mostly along c, with 79% of its kinetic energy on O (21% on O2 and 20% on O4) and 17% on N; and the lowest mode of the waves that double the cell, at q = (1/2, 0, 0), is 29 cm⁻¹, moving the atoms mostly along c, with 79% of its kinetic energy on O (20% on O2 and 20% on O4) and 17% on N. Under 40 cm⁻¹ the fit can be off by tens of cm⁻¹, and can hide a weak instability. A mode can be low because its atoms are heavy, so these shares needn't show which atom is held most loosely.", "At 600 K its phonons are strongly damped. Heat then also shifts their frequencies, which is left out, and can change the value by a third or more. The widths and the four-phonon share may be too high, and the conductivity too low, since the crystal has stiff bonds, with phonons up to 2994 cm⁻¹, and where such bonds swing, as in a molecular ion, this method can overstate four-phonon scattering. Hydrogen's zero-point motion is large, and its effect on the force constants is left out. In our test, r²SCAN gave LiH 1.5 times its measured conductivity, and NaH 3 times a pressed pellet's.", "In its harmonic spectrum, by frozen waves, a mode at Γ or on the zone's boundary is too soft, beside the calculation's noise, to be sure of its frequency or that it's real.", "The remaining notes are on the crystal's structure and ground state.", "Learned potentials relaxed some other structures of this formula and put them higher, and DFT didn't calculate them, so one may still be lower."]}, "run_times": {"this_property": ["Drawing of randomly displaced supercells: 4 s on 4 vCPUs (Intel Xeon).", "r²SCAN+rVV10 single point, 74 runs: from 5 s (96 atoms, 4 k-points) to 28 s (160 atoms, 6 k-points) on 16 vCPUs, summing to 14 min.", "r²SCAN DFPT permittivity and Born charges with their ground state (32 atoms, 36 k-points, further k-points of its own for the field's response): 13 s on 16 vCPUs (AMD EPYC).", "phono3py and FourPhonon, phonon Boltzmann transport with three-phonon scattering and randomly sampled four-phonon processes, after a fit of force constants to given forces (32 atoms, 175 three-phonon q-points): 15 min on 16 vCPUs (AMD EPYC).", "Together these used 7.9 vCPU-hours."]}}